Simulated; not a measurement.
{"formula": "Sc4CTe2Se", "space_group": "P2/m", "property": "electric field gradients and quadrupole couplings", "method": {"name": "r²SCAN", "program": "dft", "known_error": "In our tests on 74 crystals, 83 quadrupole couplings of various elements lay typically 10% from the measured ones, and within 25% four times in five, though small ones can be far off."}, "notes": ["The gradients are for atoms at rest. Vzz is the tensor's principal value of largest size. A coupling is the size of eQVzz/h, for the isotope's tabulated quadrupole moment Q (Stone, IAEA, INDC(NDS)-0833, 2021). A site's number counts its element's sites in the structure's order.", "Spin–orbit coupling is left out, which can move the gradients at and beside Te. In our tests it moved some heavy elements' by next to nothing, and Bi's in Bi₂Se₃ by over half."], "caution": "Some of these results are doubtful; see the notes after them.", "values": {"sites": {"Sc1": {"Vzz_1e21_V_per_m2": -2.4, "asymmetry": 0.72, "Vzz_axis": "towards a neighbouring C", "isotope": "45Sc", "quadrupole_coupling_size_MHz": 12.8, "highest_NQR_line_MHz": 2.58}, "Sc2": {"Vzz_1e21_V_per_m2": 1.45, "asymmetry": 0.2, "Vzz_axis": "at 87° to its shortest bond (to C)", "isotope": "45Sc", "quadrupole_coupling_size_MHz": 7.72, "highest_NQR_line_MHz": 1.65}, "C": {"Vzz_1e21_V_per_m2": -0.67, "asymmetry": 0.19}, "Te1": {"Vzz_1e21_V_per_m2": 9.82, "asymmetry": 0.64}, "Te2": {"Vzz_1e21_V_per_m2": -8.13, "asymmetry": 0.9}, "Se": {"Vzz_1e21_V_per_m2": 4.49, "asymmetry": 0.86}}}, "structure": {"cell": {"a": 6.697, "b": 3.771, "c": 6.918, "beta": 108.47}, "sites": [["Sc", "2m", 0.2224, 0, 0.8052], ["Sc", "2n", 0.1982, 0.5, 0.1895], ["C", "1a", 0, 0, 0], ["Te", "1f", 0, 0.5, 0.5], ["Te", "1g", 0.5, 0, 0.5], ["Se", "1e", 0.5, 0.5, 0]], "relaxed_in": "r²SCAN", "starting_structure": "a calculated one from the Alexandria database"}, "ground_state": {"method": "r²SCAN", "program": "dft", "energy_above_hull_meV_per_atom": 53, "magnetic_order": "none"}, "notes_on_the_results": {"notes": ["At C, Te1, Te2 and Se, a coarser mesh of k-points may change the gradient by up to a quarter, or by 0.04 × 10²¹ V/m² where it is small.", "Where the asymmetry is near 1, Vzz's sign and axis say little."]}, "run_times": {"this_property": ["r²SCAN single point with electric field gradients, 2 runs (8 atoms): 14 s (1,134 k-points) and 29 s (2,420 k-points) on 16 vCPUs (AMD EPYC)."]}}